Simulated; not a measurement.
{"formula": "Ti3Pt4Cu", "space_group": "Pmma", "property": "electric field gradients and quadrupole couplings", "method": {"name": "r²SCAN", "program": "dft", "known_error": "These runs use the DFT code's usual PAW data, as the ground state did."}, "notes": ["The gradients are for atoms at rest. Vzz is the tensor's principal value of largest size. A coupling is the size of eQVzz/h, for the isotope's tabulated quadrupole moment Q (Stone, IAEA, INDC(NDS)-0833, 2021). A site's number counts its element's sites in the structure's order.", "Spin–orbit coupling is left out, which can move the gradients at and beside Pt. In our tests it moved some heavy elements' by next to nothing, and Bi's in Bi₂Se₃ by over half.", "The gradients are those of the magnetic state, whose order, uneven filling of the orbitals or slight distortion can give a site a gradient or an asymmetry that the structure's symmetry forbids. Where it makes a site's atoms differ, the largest is given. An NQR line leaves out the hyperfine field of that order, which would split it.", "The remaining notes are on the crystal's structure and ground state.", "r²SCAN can give a metal moments that are too large, or that the real one lacks, and can choose the wrong order."], "caution": "Some of these results are doubtful; see the notes after them.", "values": {"sites": {"Ti1": {"Vzz_1e21_V_per_m2": 2.92, "asymmetry": 0.42, "isotope": "49Ti", "quadrupole_coupling_size_MHz": 17.4, "highest_NQR_line_MHz": 3.67}, "Ti2": {"Vzz_1e21_V_per_m2": -1.87, "asymmetry": 0.11, "isotope": "49Ti", "quadrupole_coupling_size_MHz": 11.2, "highest_NQR_line_MHz": 2.39}, "Ti3": {"Vzz_1e21_V_per_m2": -2.15, "asymmetry": 0.28, "isotope": "49Ti", "quadrupole_coupling_size_MHz": 12.8, "highest_NQR_line_MHz": 2.72}, "Pt1": {"Vzz_1e21_V_per_m2": 9.48, "asymmetry": 0.73, "Vzz_axis": "at 40° to its shortest bond (to Ti)"}, "Pt2": {"Vzz_1e21_V_per_m2": 7.98, "asymmetry": 0.92, "Vzz_axis": "towards a neighbouring Ti"}, "Cu": {"Vzz_1e21_V_per_m2": -1.8, "asymmetry": 0.11, "isotope": "63Cu", "quadrupole_coupling_size_MHz": 9.57, "highest_NQR_line_MHz": 4.8}}}, "structure": {"cell": {"a": 9.047, "b": 5.557, "c": 4.733}, "sites": [["Ti", "2a", 0, 0, 0], ["Ti", "2e", 0.25, 0, 0.3812], ["Ti", "2f", 0.25, 0.5, 0.3528], ["Pt", "4h", 0, 0.2529, 0.5], ["Pt", "4k", 0.25, 0.2527, 0.8726], ["Cu", "2b", 0, 0.5, 0]], "relaxed_in": "r²SCAN", "starting_structure": "a calculated one from the Alexandria database"}, "ground_state": {"method": "r²SCAN", "program": "dft", "energy_above_hull_meV_per_atom": 44, "magnetic_order": "antiferromagnetic"}, "notes_on_the_results": {"notes": ["By Löwdin's projections in the DFT code, Pt1's d orbitals hold 8.97 electrons, and dxy + dx²−y² − (dxz + dyz)/2 − dz² is −0.01, with z along the axis of Vzz; Pt2's d orbitals hold 8.96 electrons, and dxy + dx²−y² − (dxz + dyz)/2 − dz² is +0.03, with z along the axis of Vzz. These counts move charge from anions to cations, so they compare only between sites with like neighbours, and to about 0.03 electron. A positive imbalance makes Vzz more positive, but uneven p orbitals, which aren't counted, often outweigh it.", "The gradient at Pt1 and Pt2 is what is left of large parts that cancel.", "At Ti1, Ti2, Ti3 and Cu, a coarser mesh of k-points may change the gradient by up to a quarter, or by 0.04 × 10²¹ V/m² where it is small.", "We haven't compared a gradient at Pt1 and Pt2 with measurement, so the known error doesn't cover it.", "Where the asymmetry is near 1, Vzz's sign and axis say little."]}, "run_times": {"this_property": ["r²SCAN single point with electric field gradients (32 atoms, 240 k-points, spin-polarised): 4.3 min on 16 vCPUs (Intel Xeon).", "r²SCAN single point with electric field gradients on a coarser k-mesh as a check (32 atoms, 128 k-points, spin-polarised): 2.2 min on 16 vCPUs (Intel Xeon).", "r²SCAN single point (32 atoms, 192 k-points, spin-polarised): 2.5 min on 16 vCPUs (Intel Xeon).", "Together these used 2.4 vCPU-hours."]}}